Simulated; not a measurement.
{"formula": "Sc3PtGa2", "space_group": "P4/mmm", "property": "optical response and colour of a metal", "method": {"name": "r²SCAN", "program": "dft", "known_error": "In our tests on 21 metals, its reflectance near 633 nm missed the measured one by 4 percentage points in the median, but by 19 to 28 in copper, TiN and AuAl₂, and in an earlier test by 38 in VN."}, "notes": ["The spectrum is that of independent particles, without local fields or spin–orbit coupling. The free electrons' damping isn't calculated, but taken as 0.1 eV. The transitions between bands are smeared by 0.1 eV, and their lifetimes, which would smooth peaks and dips, are left out.", "A reflectance is a flat surface's at normal incidence, and the colour is that of its mirror reflection in daylight. They and ε are means over polarisations. The film is free-standing and has that mean ε, and the sunlight is AM1.5G. The sphere is far smaller than the wavelength, and a value for a range is a mean over photon energy.", "The lowest plasmon is taken as the first energy at which ε₁ rises through zero with an ε₂ under 2, or under 5 if that zero is sharp. The strongest peak of energy loss can lie far higher. Over 8 eV ε₁ often grazes zero, so the plasmon can be many eV wide, and another zero could have counted. Its energy hasn't been tested against measurement."], "structure": {"cell": {"a": 3.342, "c": 9.857}, "sites": [["Sc", "1a", 0, 0, 0], ["Sc", "2g", 0, 0, 0.34], ["Pt", "1d", 0.5, 0.5, 0.5], ["Ga", "2h", 0.5, 0.5, 0.1689]], "relaxed_in": "r²SCAN", "starting_structure": "a calculated one from the Alexandria database"}, "values": {"unscreened_plasma_energy_of_free_electrons_eV": 3.73, "least_unscreened_plasma_energy_over_polarisations_eV": 3.16, "polarisation_of_plasmon_and_onset": "across c", "lowest_plasmon_eV": 13.81, "interband_onset_eV": null, "reflectance_percent": {"450 nm": 50, "550 nm": 55, "633 nm": 58, "650 nm": 59}, "permittivity_at_633_nm": {"ε1": -4.0, "ε2": 21}, "interband_ε2": {"0.5 eV": 23, "0.75 eV": 38, "1 eV": 49, "1.25 eV": 38, "1.5 eV": 31, "2 eV": 20, "3 eV": 13, "5 eV": 12}, "plasmonic_quality_−ε1/ε2_at_633_nm": 0.19, "colour_CIELAB": {"L*": 79, "a*": 1, "b*": 5, "C*": 5}, "sunlight_absorbed_by_an_opaque_piece_percent": 41, "daylight_through_a_10_nm_film_percent": 25, "width_of_hyperbolic_range_eV": 0.0, "absorption_of_a_small_sphere_in_water_um2_per_um3": {"400 to 700 nm": 17, "700 to 1350 nm": 4.3}, "mean_interband_ε2_from_800_to_2500_nm": 38}, "ground_state": {"method": "r²SCAN", "program": "dft", "energy_above_hull_meV_per_atom": 46, "magnetic_order": "none"}, "notes_on_the_results": {"notes": ["The free electrons' plasma energy is 3.73 eV (4.0 across c and 3.2 along c). The plasmon is given for light polarised across c, where the crystal conducts best. That polarisation's ε₁ first rises through zero at 0.59 eV, but with an ε₂ of 35 that is too damped to count as a plasmon. The lowest zero that is sharp, or has little loss, is the plasmon at 13.81 eV.", "Up to 8 eV, the mean ε₂ of the transitions between bands has local peaks of 50 at 1.0 eV and 12 at 5.2 eV. For light polarised across c, the ε₂ of the transitions between bands is already over 1 at 0.3 eV, the lowest energy that is looked at, so no onset is given. A clear window, in which it stays under 1 just above the plasmon, is looked for only where the plasmon lies under 5 eV.", "Between 0.5 and 5 eV, a small sphere of it in water absorbs with its most prominent peak at 3.76 eV, where its cross-section for each volume is 38 μm² per μm³ and ε is −0.09 + 9.1i for the polarisation that absorbs most. The sphere's plasmon needs ε₁ near −3.5 and a small ε₂.", "From 1.07 eV to 1.31 eV, ε₁ is negative for one polarisation and positive for another, and that is the widest of several such stretches. But to count as hyperbolic it has to be larger in size than ε₂ in both, and no such range is 0.05 eV wide. Within that stretch it comes nearest at 1.20 eV, where ε is −4.8 + 37i across c and 7.3 + 50i along c."]}, "run_times": {"this_property": ["r²SCAN single point with independent-particle optics (6 atoms, 486 k-points, 94 bands, k·p interpolation between the k-points): 49 s on 4 vCPUs (AMD EPYC)."]}}